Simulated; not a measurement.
{"series": "F atoms through sheets with a divacancy", "what_changes": "the sheet", "about": "These values are gathered from the members' own records, and the series may have further members that aren't given here. A pair of members is compared in the methods that have both. The methods disagree on it if two put it in opposite orders, each by more than any stated margin, and it's otherwise too close to tell if one is within that margin. Signs are counted likewise. A percentage is null where the mean size is within the margin. Agreement between methods doesn't show that they're right.", "quantities": [{"quantity": "the atom's binding energy in the deepest minimum that was found at the opening with the sheet's atoms in their places, from the free atom (positive where it binds), in eV", "methods_and_checks": ["Plane-wave PAW DFT in VASP 6.6.1, on a neutral, free-standing sheet. r²SCAN+rVV10 (in TaS₂ and NbS₂, rev-vdW-DF2) relaxed the minima and paths, which the learned potential PET-MAD-S 1.6 proposed, and the other functionals are single points at its structures. Energies are static, with no zero-point terms. This kind missed its only measured barrier: r²SCAN+rVV10 gives 4.2 eV for H through flat graphene, four times the 1.0 eV that one lab infers for it (Sun et al., arXiv:1912.09220), perhaps of another process. H's binding to graphene is within 3% of a value inferred from its lifetime on graphite, and Si's bond in graphene's vacancy within 4% of its imaged length. Six of seven observed sites or moments are right. The exception is H on h-BN, which is seen on B in a thin film, and here rests unbonded. Nothing is checked for the chalcogenides, or for a barrier at a defect. The search can miss a lower path or minimum. Two random cases that were searched again, harder and from another seed, gave the same within 1 meV, which is too few to say how often. The cell's size is still untested for atoms. The other functionals are at the main one's lattice constant, so part of their spread is strain. In graphene and h-BN, RPBE gains about 0.8 eV for each Å by which the sheet's bonds lengthen in all, which can be most of a low barrier, and rev-vdW-DF2 a third of that. "], "members": [{"member": "graphene", "r²SCAN+rVV10": 2.64, "HSE06+D3(BJ)": 2.45, "rev-vdW-DF2": 2.91, "RPBE+D3(0)": 2.55}, {"member": "monolayer h-BN", "r²SCAN+rVV10": 6.79, "HSE06+D3(BJ)": 6.62, "rev-vdW-DF2": 6.38, "RPBE+D3(0)": 5.82}], "agreement": {"margin": 0.1, "all methods": {"on_each_member's_sign": {"agree": 2, "disagree": 0}, "on_each_pair's_order": {"agree": 1, "disagree": 0}}, "HSE06+D3(BJ) against r²SCAN+rVV10": {"on_each_member's_sign": {"agree": 2, "disagree": 0}, "on_each_pair's_order": {"agree": 1, "disagree": 0}, "mean_difference": -0.18, "mean_absolute_difference_as_percent_of_the_mean_size": 3.8, "mean_absolute_difference_in_changes_between_members_as_percent_of_their_mean_size": 0.5}, "rev-vdW-DF2 against r²SCAN+rVV10": {"on_each_member's_sign": {"agree": 2, "disagree": 0}, "on_each_pair's_order": {"agree": 1, "disagree": 0}, "mean_difference": -0.07, "mean_absolute_difference_as_percent_of_the_mean_size": 7.2, "mean_absolute_difference_in_changes_between_members_as_percent_of_their_mean_size": 16.4}, "RPBE+D3(0) against r²SCAN+rVV10": {"on_each_member's_sign": {"agree": 2, "disagree": 0}, "on_each_pair's_order": {"agree": 1, "disagree": 0}, "mean_difference": -0.53, "mean_absolute_difference_as_percent_of_the_mean_size": 11.2, "mean_absolute_difference_in_changes_between_members_as_percent_of_their_mean_size": 21.2}}}]}